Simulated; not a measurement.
{"formula": "Hf3Al", "space_group": "P6_3/mmc", "property": "plasma frequency and Fermi velocity", "method": {"name": "r²SCAN", "program": "The DFT code and BoltzTraP2 26.3.1", "known_error": "In our tests on 28 metals, its plasma frequencies missed the measured ones by 13% in the median and were mostly too high, most of all in the magnets Fe and FeSn, at 1.7 and 2.6 times the measured."}, "notes": ["BoltzTraP2 interpolated the bands from 4752 irreducible k-points. The sums over the Fermi surface are at 300 K, without spin–orbit coupling. The plasma frequency is Drude's, unscreened. All electrons are taken to have one mean free path λ, which isn't calculated. Correlations that make electrons heavier are left out."], "values": {"plasma_frequency_eV": 2.22, "rms_fermi_velocity_1e5_m_per_s": 2.71, "resistivity_times_mean_free_path_1e-16_ohm_m2": 30.6, "lowest_plasma_frequency_eV": 1.82, "highest_plasma_frequency_eV": 2.85, "resistivity_times_mean_free_path_along_best_axis_1e-16_ohm_m2": 19.7, "resistivity_times_mean_free_path_along_worst_axis_1e-16_ohm_m2": 42.3}, "structure": {"cell": {"a": 6.137, "c": 4.971}, "sites": [["Hf", "6h", 0.8295, 0.659, 0.25], ["Al", "2c", "1/3", "2/3", 0.25]], "relaxed_in": "r²SCAN", "starting_structure": "a calculated one from the Materials Project"}, "ground_state": {"method": "r²SCAN", "program": "dft", "energy_above_hull_meV_per_atom": 18, "magnetic_order": "none"}, "notes_on_the_results": {"notes": ["The plasma frequency is 1.82 eV in the ab plane and 2.85 along c, with a root mean square of 2.22. On their own k-mesh, these sums have 0.52 states per eV and atom at the Fermi level.", "The resistivity times λ is 42.3 × 10⁻¹⁶ Ω m² in the ab plane and 19.7 along c, with a harmonic mean of 30.6."]}, "run_times": {"this_property": ["r²SCAN single point with band energies, 2 runs (8 atoms, 392 k-points): 23 s (bands at 112 k-points) and 37 s (bands at 60 k-points) on 4 vCPUs (Intel Xeon).", "r²SCAN single point with band energies, 11 runs (8 atoms, 392 k-points): from 9 s (bands at 270 k-points) to 51 s (bands at 1,729 k-points) on 16 vCPUs, summing to 4.8 min.", "BoltzTraP2, band interpolation and Boltzmann transport, 5 runs (8 atoms, 8 bands): from 4 s (60 irreducible k-points) to 34 s (1,729 irreducible k-points) on 4 vCPUs (AMD EPYC), summing to 55 s.", "BoltzTraP2, band interpolation and Boltzmann transport (8 atoms, 8 bands, 4,752 irreducible k-points): 3.7 min on 32 vCPUs (AMD EPYC).", "Together these used 3.4 vCPU-hours."]}}